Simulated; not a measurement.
{"formula": "TaW3", "space_group": "Immm", "property": "electron–phonon coupling and superconductivity", "method": {"name": "Harmonic phonons and their coupling to the electrons by linear response in PBEsol, with spin–orbit coupling, and then the isotropic Eliashberg equations, with an assumed μ* of 0.13, the conventional value (arXiv:cond-mat/9604124), which we take at the phonons' root mean square energy", "program": "dft", "known_error": "In our tests on 11 heavy superconductors it gave 0.4 to 3.4 times the measured transition temperatures, and typically 0.8 times."}, "notes": ["The mesh of phonons stands for a supercell 11 Å wide. The electrons' smearing of 0.4 eV, with which the phonons were calculated, can hide a weak charge-density wave. For the sums over the Fermi surface, the phonons and their coupling were interpolated onto a much denser mesh.", "A transition temperature of zero means that none was found down to 0.1 K.", "It's in PBEsol since the DFT code's linear response in r²SCAN doesn't take spin–orbit coupling."], "caution": "Some of these results are doubtful; see the notes after them.", "structure": {"cell": {"a": 3.196, "b": 4.516, "c": 9.052}, "sites": [["Ta", "2a", 0, 0, 0], ["W", "2c", 0.5, 0.5, 0], ["W", "4j", 0.5, 0, 0.2535]], "relaxed_in": "r²SCAN", "starting_structure": "a calculated one from the Open Quantum Materials Database"}, "values": {"electron_phonon_coupling_lambda": 0.17, "lambda_by_the_element_that_moves": {"Ta": 0.04, "W": 0.13}, "three_lowest_branches_share_of_lambda_percent": 27, "most_strongly_coupled_share_of_the_zone_that_gives_half_of_lambda_percent": 38, "superconducting_temperature_K": 0.0, "superconducting_temperature_at_other_mu_star_K": {"0.10": 0, "0.16": 0}, "superconducting_temperature_anisotropic_K": 0.0, "sommerfeld_coefficient_with_phonon_enhancement_mJ_per_K2_per_mol_of_formula_units": 4.3, "states_of_both_spins_at_fermi_level_per_eV_per_atom": 0.39, "plasma_energy_eV": 6.4, "root_mean_square_fermi_speed_1e6_m_per_s": 0.81, "coupling_weighted_logarithmic_mean_phonon_energy_meV": 18, "coupling_weighted_root_mean_square_phonon_energy_meV": 20, "lambda_times_mean_square_phonon_energy_meV2": 69, "phonon_energy_below_which_half_of_lambda_lies_meV": 20, "highest_phonon_energy_meV": 27}, "ground_state": {"method": "r²SCAN", "program": "dft", "energy_above_hull_meV_per_atom": 5, "magnetic_order": "none"}, "notes_on_the_results": {"notes": ["The values aren't for the structure given, but for the one to which it relaxes again in PBEsol without spin–orbit coupling, where its volume is 1.5% smaller.", "With an eighth of the points on the mesh for the Fermi surface, λ comes out 5% lower. The density of states on the mesh for the Fermi surface is 4% below the converged one, so λ is probably about as much too low. The figure that is given for the states at the Fermi level is the converged one, and not the mesh's. The phonons' own mesh wasn't refined. At q = (0, 0.5, 0.5) and q = (0.5, 0, 0.5) in the reciprocal axes of the cell that is given, where a distortion would double the primitive cell, the phonons are merely interpolated, so an instability there could be missed."]}, "run_times": {"this_property": ["PBEsol single point (4 atoms, 128 k-points): 4 s on 4 vCPUs (AMD EPYC).", "PBEsol relaxation, 2 runs (4 atoms): 7 s (512 k-points, 6 steps) and 21 s (3,456 k-points, 7 steps) on 4 vCPUs (AMD EPYC).", "PBEsol+SOC DFPT electron–phonon coupling with its ground state, Boltzmann resistivity and Eliashberg equations (4 atoms, 432 k-points, 16-point q-mesh, 8,192-point fine k- and q-mesh): 1.9 h on 60 vCPUs (Intel Xeon).", "Together these used 113 vCPU-hours."]}}